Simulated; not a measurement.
{"formula": "Rb2CoCl4", "space_group": "Pnma", "property": "surface energy and band edges", "of": {"face": "(1 0 0)", "termination": "Rb, with 3 Cl at 0.48 Å, Co at 1.36 Å and RbCl at 3.27 Å beneath it as cut"}, "method": {"name": "r²SCAN+U+rVV10 (U = 2.3 eV on Co) on a slab", "program": "dft"}, "notes": ["The cut isn't flat, but goes round some atoms.", "The cut breaks 20.3 Rb–Cl (3.29 to 3.66 Å) bonds per nm², for the two new faces together.", "In the slab's middle, the orbitals that have a U started from the crystal's own filling. Near its faces they went on from a thinner slab's, which had started from that too. The free atoms were slightly shaken. The outer ions' other fillings weren't searched, and one may lie lower.", "The slab is bare and stoichiometric. A learned potential (PET-OMat) chose its cut and starting positions, from which r²SCAN+U+rVV10 relaxed it, with its middle held.", "The remaining notes are on the crystal's structure and ground state.", "In our tests on five chlorides and bromides, the gap in r²SCAN with a U was up to 1.5 eV too narrow.", "r²SCAN+U+rVV10 can choose the wrong magnetic order, or give one to a crystal that really has none."], "caution": "Some of these results are doubtful; see the notes after them.", "values": {"surface_energy_J_per_m2": null, "ionisation_energy_eV": null, "electron_affinity_eV": null}, "structure": {"cell": {"a": 9.251, "b": 7.089, "c": 12.514}, "sites": [["Rb", "4c", 0.0189, 0.25, 0.1742], ["Rb", "4c", 0.3724, 0.25, 0.9129], ["Co", "4c", 0.2746, 0.25, 0.5754], ["Cl", "4c", 0.0184, 0.25, 0.9086], ["Cl", "4c", 0.1839, 0.25, 0.4068], ["Cl", "8d", 0.1767, 0.5064, 0.6538]], "relaxed_in": "r²SCAN+U+rVV10 (U = 2.3 eV on Co)", "starting_structure": "a calculated one from the Materials Project", "slab": {"atoms": 84, "thickness_A": 27.8, "surface_cell": {"a": 7.09, "b": 12.51, "gamma": 90.0}}}, "ground_state": {"method": "r²SCAN+U+rVV10", "program": "dft", "energy_above_hull_meV_per_atom": 1, "magnetic_order": "ferrimagnetic", "kind_of_order_is_decided_in_this_method": false}, "notes_on_the_results": {"notes": ["The slab, or the cell that it's set against, may not have kept the crystal's state of spins and orbitals. More than 3.5 Å below the face, neighbouring atoms move 1.2 Å against each other as the slab relaxes, so it may no longer be a piece of this crystal. So its figures are unreliable, and none is given as a value.", "The remaining notes are on the crystal's structure and ground state.", "The crystal's relaxation began in space group Pna2_1 with 28 atoms in the primitive cell, and ended within 0.03 Å of the higher symmetry of space group Pnma.", "The magnetic order is undecided, since the lowest states are too close to rank with confidence.", "The gap depends on the order: in r²SCAN+U+rVV10 and on the same k-points, another state, with opposed spins and no net moment, has a gap that is 0.07 eV wider."], "on_the_method": {"known_error": "None applies, since it gives no value."}}, "run_times": {"this_property": ["The learned potential PET-OMat, first guess at the structure, which DFT may not use (28 atoms): 14 s on 4 vCPUs (AMD EPYC).", "The learned potential PET-OMat, screening and relaxations of candidate slabs, 4 runs: from 1.8 min (at most 96 atoms, 1 face) to 17 min (at most 96 atoms, 13 faces) on 16 vCPUs (AMD EPYC), summing to 30 min.", "r²SCAN+U+rVV10 relaxation in a fixed cell, 12 runs (spin-polarised): from 50 s (28 atoms, 18 k-points, 4 steps) to 7.5 min (84 atoms, 6 k-points, cell with vacuum, 8 steps) on 16 vCPUs (AMD EPYC), summing to 28 min.", "r²SCAN+U+rVV10 single point, 14 runs (spin-polarised): from 19 s (28 atoms, 4 k-points, cell with vacuum) to 2.9 min (84 atoms, 6 k-points, cell with vacuum) on 16 vCPUs (AMD EPYC), summing to 14 min.", "r²SCAN+U+rVV10 single point with band energies, 6 runs (spin-polarised): from 10 s (28 atoms, 8 k-points, bands at 1 k-point) to 6.4 min (84 atoms, 6 k-points, bands at 17 k-points, cell with vacuum) on 16 vCPUs (AMD EPYC), summing to 20 min.", "HSE06 single point with band energies (28 atoms, 8 k-points, bands at 1 k-point, spin-polarised): 56 s on 32 vCPUs (Intel Xeon).", "HSE06 single point, 2 runs (28 atoms, 4 k-points, spin-polarised, cell with vacuum): 14 to 16 min each on 16 vCPUs (AMD EPYC).", "Together these used 33 vCPU-hours.", "These runs were for 5 cuts of its faces together."]}}